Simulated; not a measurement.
{"formula": "YCo3B2", "space_group": "P6/mmm", "property": "altermagnetism and spin splitting", "method": {"name": "r²SCAN", "program": "dft", "known_error": "Its classing of a given order agreed with a second analysis for all 137 antiferromagnets in our tests, so it is as sure as the calculated order and structure."}, "notes": ["The remaining notes are on the crystal's structure and ground state.", "r²SCAN puts the magnetic metals Cr, Fe and Co too low in energy beside many of their compounds, so one that has been made can seem unstable, most of all where that element is among its competing phases.", "r²SCAN can give a metal moments that are too large, or that the real one lacks, and can choose the wrong order."], "structure": {"cell": {"a": 5.032, "c": 2.942}, "sites": [["Y", "1a", 0, 0, 0], ["Co", "3g", 0.5, 0, 0.5], ["B", "2c", "1/3", "2/3", 0]], "relaxed_in": "r²SCAN", "starting_structure": "a measured one from the Crystallography Open Database"}, "values": {"is_altermagnet": false, "largest_spin_moment_within_a_sphere_μB": 0.62}, "ground_state": {"method": "r²SCAN", "program": "dft", "energy_above_hull_meV_per_atom": 34, "magnetic_order": "antiferromagnetic"}, "notes_on_the_results": {"notes": ["In the calculated order, spins are opposed in 2/3 of the Co–Co pairs at 2.52 Å and in none at 2.94 Å. The real crystal's pattern can be another.", "It isn't an altermagnet, since a translation takes one spin's atoms to the other's, which makes the two spins' bands the same at every k-point. None of the orders that were searched is one."]}}